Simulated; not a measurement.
{"formula": "BiZn2SbO6", "space_group": "R3", "property": "band gap", "method": {"name": "HSE06, without phonons or spin–orbit coupling, but for the values that name the coupling", "program": "dft", "known_error": "In our tests on 56 compounds of Tl, Pb or Bi, HSE06 without spin–orbit coupling missed the measured gap by 0.5 eV on average, and was usually too wide."}, "notes": ["The change that spin–orbit coupling makes to the gap is from HSE06 made self-consistent with it.", "In our tests on 16 gaps under 4 eV, HSE06 with the coupling was 0.2 eV narrower than measured on average, and it can be 1 eV narrower in an ionic crystal.", "Coordinates of k are in the reciprocal axes of the conventional cell."], "values": {"band_gap_eV": 3.55, "gap_type": "indirect", "valence_top_at": "zone-boundary point k = (0, 0.5, 1)", "conduction_bottom_at": "zone-boundary point k = (0, 0, 1.5)", "least_direct_gap_eV": 3.94, "least_direct_gap_at": "zone-boundary point k = (0, 0, 1.5)", "band_gap_with_spin_orbit_eV": 3.34, "least_direct_gap_with_spin_orbit_eV": 3.71}, "structure": {"cell": {"a": 5.329, "c": 16.085}, "sites": [["Bi", "3a", 0, 0, 0], ["Zn", "3a", 0, 0, 0.2034], ["Zn", "3a", 0, 0, 0.79], ["Sb", "3a", 0, 0, 0.5177], ["O", "9b", 0.0012, 0.6907, 0.5876], ["O", "9b", 0.0294, 0.3424, 0.1171]], "relaxed_in": "r²SCAN", "starting_structure": "a calculated one from the Alexandria database"}, "ground_state": {"method": "r²SCAN", "program": "dft", "energy_above_hull_meV_per_atom": 60, "band_gap_eV": 2.79, "band_gap_with_spin_orbit_eV": 2.6, "magnetic_order": "none"}, "run_times": {"this_property": ["HSE06 single point with band energies, 2 runs (10 atoms): 16 s (25 k-points, bands at 3 k-points) and 24 s (81 k-points, bands at 4 k-points) on 16 vCPUs (AMD EPYC).", "HSE06+SOC single point with band energies (10 atoms, 25 k-points, bands at 3 k-points): 87 s on 16 vCPUs (AMD EPYC).", "Together these used 34 vCPU-minutes."]}}